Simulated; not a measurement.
{"title": "CH₃* + H* → CH₄(g), at two bonded surface atoms (Ga–CH₃ and Sb–H) on GaAs(110)", "sort": "recombinative desorption", "process": "epitaxy on GaAs from the vapour, or its doping, pretreatment or contamination", "equation": "CH₃* + H* → CH₄(g)", "surface": "GaAs(110): unreconstructed, and the face of cleavage rather than the usual one of growth. It is clean but for the reacting site. The site is two bonded surface atoms (Ga and Sb), of which the first bears CH₃ and the second H. In the equation, * marks a group on the surface.", "series": [{"series": "recombinative desorption, as the site's atoms change (reaction: CH₃* + H* → CH₄(g); crystal: GaAs; face: (110); cover of the other sites: none; site: two bonded surface atoms)", "what_changes": "the site's atoms", "here": "at two bonded surface atoms (Ga–CH₃ and Sb–H)"}, {"series": "recombinative desorption, as the reaction changes (crystal: GaAs; face: (110); cover of the other sites: none; site: two bonded surface atoms; site's atoms: Ga and Sb)", "what_changes": "the reaction", "here": "CH₃* + H* → CH₄(g), at two bonded surface atoms (Ga–CH₃ and Sb–H)"}], "method": {"slab": "The slab has 5 atomic layers, and was built at the bulk's r²SCAN+rVV10 lattice constants. Its lowest layer is held, as is the underside's ending of H. The top's reconstruction and cover were chosen, and weren't tested against others. For this record DFT relaxed all but the 24 held atoms of the slab's 77 (Ga₃₀SbAs₂₉CH₁₆), in a periodic cell of 11.98 by 11.30 Å at 90° (1.35 nm²) that is 25 Å high.", "dft": "Plane-wave PAW DFT in our DFT code, with a cutoff of 510 eV (around which the plane waves fade out), a 2×2 mesh of k-points shifted from Γ by 0.5 and 0.5 of a step, Gaussian smearing of 0.02 eV and a dipole correction. Each gas is one molecule in a box, at the same cutoff. Structures were converged on r²SCAN+rVV10's own forces, to 0.03 eV/Å unless a doubt says otherwise, by our optimiser, in which a learned potential only chooses the next point. Each energy is then a single point with a search for lower electronic states, magnetic ones included. The values in HSE06-D3(BJ), rev-vdW-DF2, RPBE and ωB97M-V are such single points on r²SCAN+rVV10's structures, and not those methods' own minima or saddles. RPBE has no dispersion term, so can put a state that dispersion binds, as it does a large adsorbed molecule, far too high.", "search": "Paths were searched with the potential PET-MAD (PET-MAD-S 1.6, learned from r²SCAN without spin), with D3(BJ) added. From 1 choice of reacting atoms it relaxed 95 poses with the bonds half made, tried to climb from 1 of them to saddles, and drove the bonds from 10 other starts, and found 10 paths, repeats included. One of the lowest paths was then tried in DFT. Each saddle has a negative curvature in DFT, and was followed down on both sides. A lower path, or another reaction altogether, may exist.", "zero_point_terms": "They are harmonic, from the vibrations of 11 atoms at and around the reacting bonds, with all the others held. Each is for r²SCAN+rVV10's own states, and needn't suit a method whose value is between others.", "warnings": "The optimiser's points go through the program's interface for dynamics, which can warn of a trajectory's energy whenever the search jumps to an unrelated structure. A real change of electronic state at a given structure shows against its single point, and is then listed as a doubt."}, "known_errors": ["This sort of step missed our check against measurements. Against 6 measured barriers to the desorption of H₂ from Si, Ge and diamond, and of HCl and HBr from Ge, with zero-point terms added and the lowest of our mechanisms for each, r²SCAN+rVV10 was off by 0.33 eV on average (15% of their mean size), and too high in 4. On the same structures the error was 0.34 eV (15%) in HSE06-D3(BJ), 0.43 eV (19%) in rev-vdW-DF2, 0.49 eV (21%) in RPBE. Of 8 differences over 0.3 eV between those cases, r²SCAN+rVV10 had the right sign in 8, and was off by 0.63 eV (39%) on average. Most of the references rest on desorption peaks with an assumed prefactor, and are uncertain by about 15%. The largest misses, on diamond, are each for one mechanism. ", "In 94 random steps of this kind, a second search with two to four times the tries found a path more than 0.1 eV lower, or one with no barrier, in 6, where barriers averaged 1.0 eV. Six slower ones hadn't ended, and neither search can find a mechanism that wasn't among its routes.", "On our structures, mostly of non-metals, VASP's single points repeated 133 of r²SCAN+rVV10's barriers to 0.008 eV on average (1% of their mean size), and 159 reaction energies to 0.012 eV (1%). A finer k-mesh moved such values by under 0.01 eV on average (under 1%), and by 0.17 eV at most.", "Energies are electronic ones, extrapolated to no smearing, with no zero-point, thermal or entropy terms and no spin–orbit coupling. They hold for this slab and coverage, and the slab's size wasn't varied for this case."], "reacting_bonds": {"site_and_mechanism": "the two groups join and leave", "bonds_to_form": ["C74–H73"], "bonds_to_break": ["Ga5–C74", "Sb2–H73"]}, "outcome": "One saddle was found on the path.", "values": [{"quantity": "barrier", "definition": "The energy of the saddle less that of the surface before the step. The path itself starts 0.33 eV above the latter, and no barrier between those two was calculated.", "eV": {"r²SCAN+rVV10": 1.22, "HSE06-D3(BJ)": 1.31, "rev-vdW-DF2": 1.14, "RPBE": 1.17, "ωB97M-V": 1.52}, "agreement": "The slab's 4 methods with dispersion span 0.38 eV, or 31% of r²SCAN+rVV10's value.", "zero_point_term_to_add_eV": {"r²SCAN+rVV10": -0.05}}, {"quantity": "reverse barrier", "definition": "The energy of the saddle less that of the path's end.", "eV": {"r²SCAN+rVV10": 1.85, "HSE06-D3(BJ)": 1.91, "rev-vdW-DF2": 1.86, "RPBE": 2.02, "ωB97M-V": 2.1}, "agreement": "The slab's 4 methods with dispersion span 0.25 eV, or 14% of r²SCAN+rVV10's value.", "zero_point_term_to_add_eV": {"r²SCAN+rVV10": -0.13}}, {"quantity": "reaction energy", "definition": "The energy of the products apart less that of the surface before the step. It's negative where the step releases energy. The surface after is the lowest of 2 relaxed forms.", "eV": {"r²SCAN+rVV10": -0.45, "HSE06-D3(BJ)": -0.38, "rev-vdW-DF2": -0.58, "RPBE": -0.99, "ωB97M-V": -0.37}, "agreement": "The slab's 4 methods with dispersion agree on the sign, and span 0.21 eV, or 47% of r²SCAN+rVV10's value. RPBE, without dispersion, has the same sign as r²SCAN+rVV10.", "zero_point_term_to_add_eV": {"r²SCAN+rVV10": 0.06}}, {"quantity": "reaction energy before anything leaves", "definition": "The energy of the path's end less that of the surface before the step.", "eV": {"r²SCAN+rVV10": -0.63, "HSE06-D3(BJ)": -0.6, "rev-vdW-DF2": -0.72, "RPBE": -0.85, "ωB97M-V": -0.58}, "agreement": "The slab's 4 methods with dispersion agree on the sign, and span 0.14 eV, or 22% of r²SCAN+rVV10's value. RPBE, without dispersion, has the same sign as r²SCAN+rVV10.", "zero_point_term_to_add_eV": {"r²SCAN+rVV10": 0.09}}, {"quantity": "desorption energy of what leaves", "definition": "The energy of the products apart less that of the path's end. It includes the surface's relaxation afterwards, and no barrier to it was searched for.", "eV": {"r²SCAN+rVV10": 0.18, "HSE06-D3(BJ)": 0.22, "rev-vdW-DF2": 0.14, "RPBE": -0.14, "ωB97M-V": 0.21}, "agreement": "The slab's 4 methods with dispersion agree on the sign, and span 0.08 eV, or 44% of r²SCAN+rVV10's value. RPBE, without dispersion, has the opposite sign to r²SCAN+rVV10.", "zero_point_term_to_add_eV": {"r²SCAN+rVV10": -0.03}}], "rate_constants": {"about": "log₁₀ of rates in s⁻¹ over one saddle at one site, by harmonic transition-state theory. Each takes its method's energies, and r²SCAN+rVV10's quantum vibrations of the atoms that the zero-point terms cover, with those under 50 cm⁻¹ raised to that. The spread is that of the methods with dispersion. It isn't the whole error, since tunnelling, other paths, anharmonic motion and the other atoms' entropy are left out. None is given where a barrier is too low for the theory, or from a molecule that the method binds by under 3kT. They haven't been checked against measurements, and aren't rates of growth or etching.", "tables": [{"of": "From the surface before the step over the saddle.", "rates": [{"celsius": 400, "log10_per_second": {"r²SCAN+rVV10": 4.0, "HSE06-D3(BJ)": 3.3, "rev-vdW-DF2": 4.6, "RPBE": 4.4, "ωB97M-V": 1.8}, "spread_in_decades": 2.8}, {"celsius": 550, "log10_per_second": {"r²SCAN+rVV10": 5.6, "HSE06-D3(BJ)": 5.1, "rev-vdW-DF2": 6.1, "RPBE": 6.0, "ωB97M-V": 3.8}, "spread_in_decades": 2.3}, {"celsius": 700, "log10_per_second": {"r²SCAN+rVV10": 6.7, "HSE06-D3(BJ)": 6.3, "rev-vdW-DF2": 7.2, "RPBE": 7.0, "ωB97M-V": 5.2}, "spread_in_decades": 2.0}]}, {"of": "Backwards from the path's end over the saddle. The molecule can desorb instead, so this doesn't rank gases by how readily they react.", "rates": [{"celsius": 400, "log10_per_second": {"r²SCAN+rVV10": null, "HSE06-D3(BJ)": -2.4, "rev-vdW-DF2": null, "RPBE": null, "ωB97M-V": -3.8}}]}]}, "states": {"about": "All of these are r²SCAN+rVV10's, unless a key names another method. An atom's number is its place in the cell, and a bonded neighbour is any atom within about 1.3 times the sum of the covalent radii, which at a saddle can be a mere contact. Energies count from the surface before the step, with any arriving gas far away. An imaginary wavenumber is from DFT's curvature along a direction that the optimiser's model gave, so its size is a lower limit. Stiff vibrations are the harmonic ones above 1300 cm⁻¹, of the atoms around the reacting bonds alone. A slab's gap and edges are those of the whole thin slab at its k-points, surface states and underside included, so they aren't the material's own. Those points omit Γ, so they can overstate even the slab's gap, and serve only to compare states. Where a molecule has no bound empty level, its LUMO is a state of its box. The dipole is the whole cell's, and is positive where its positive end is on top.", "in_order": [{"state": "the surface before the step", "is": "a minimum", "energy_eV": 0.0, "lengths_Å": {"C74–H73": 4.45, "Ga5–C74": 1.97, "Sb2–H73": 1.7}, "stiff_vibrations_per_cm": [1442, 1446, 1938, 3023, 3114, 3125], "bonded_neighbours_Å": {"Sb2": "H73 1.70, Ga4 2.59, Ga14 2.64, Ga5 2.70", "Ga5": "C74 1.97, As3 2.43, As17 2.48, Sb2 2.70", "H73": "Sb2 1.70", "C74": "H77 1.09, H75 1.09, H76 1.09, Ga5 1.97"}, "bader_charges_e": {"Sb2": 0.01, "Ga5": 0.88, "H73": -0.28, "C74": -0.39}, "gap_eV": {"r²SCAN+rVV10": 1.78, "HSE06-D3(BJ)": 2.17}, "band_edges_from_the_vacuum_eV": {"r²SCAN+rVV10": {"highest_filled": -5.35, "lowest_empty": -3.57}, "HSE06-D3(BJ)": {"highest_filled": -5.54, "lowest_empty": -3.36}}, "dipole_e_Å": -0.03}, {"state": "the path's start", "is": "a minimum", "energy_eV": 0.33, "lengths_Å": {"C74–H73": 3.0, "Ga5–C74": 1.96, "Sb2–H73": 1.75}, "other_bonds_since_the_reactants": "Ga5–H73 formed"}, {"state": "the saddle", "is": "a saddle", "energy_eV": 1.22, "lengths_Å": {"C74–H73": 1.61, "Ga5–C74": 2.13, "Sb2–H73": 2.03}, "angles_deg": {"Ga5–C74–H73": 52, "Sb2–H73–C74": 166}, "imaginary_wavenumber_per_cm": 1075, "stiff_vibrations_per_cm": [1429, 1435, 1512, 2981, 3081, 3140], "bonded_neighbours_Å": {"Sb2": "H73 2.03, Ga4 2.60, Ga14 2.66, Ga5 2.92", "Ga5": "H73 1.70, C74 2.13, As3 2.39, As17 2.40, Sb2 2.92", "H73": "Ga5 1.70, Sb2 2.03", "C74": "H77 1.09, H76 1.09, H75 1.10, Ga5 2.13"}, "bader_charges_e": {"Sb2": -0.22, "Ga5": 0.82, "H73": -0.09, "C74": -0.38}, "gap_eV": {"r²SCAN+rVV10": 1.79, "HSE06-D3(BJ)": 2.17}, "dipole_e_Å": -0.01}, {"state": "the path's end", "is": "a minimum", "energy_eV": -0.63, "lengths_Å": {"C74–H73": 1.09, "Ga5–C74": 3.29, "Sb2–H73": 3.59}, "bonded_neighbours_Å": {"Sb2": "Ga4 2.59, Ga5 2.59, Ga14 2.67", "Ga5": "As3 2.40, As17 2.41, Sb2 2.59", "H73": "C74 1.09", "C74": "H73 1.09, H77 1.09, H76 1.09, H75 1.09"}, "bader_charges_e": {"Sb2": -0.28, "Ga5": 0.58, "H73": 0.0, "C74": -0.01}, "gap_eV": {"r²SCAN+rVV10": 1.75, "HSE06-D3(BJ)": 2.13}, "dipole_e_Å": -0.03}, {"state": "the surface after the step", "is": "a minimum", "bonded_neighbours_Å": {"Sb2": "Ga5 2.59, Ga4 2.59, Ga14 2.67", "Ga5": "As3 2.40, As17 2.41, Sb2 2.59"}, "bader_charges_e": {"Sb2": -0.28, "Ga5": 0.56}, "gap_eV": {"r²SCAN+rVV10": 1.74, "HSE06-D3(BJ)": 2.12}, "band_edges_from_the_vacuum_eV": {"r²SCAN+rVV10": {"highest_filled": -5.46, "lowest_empty": -3.73}, "HSE06-D3(BJ)": {"highest_filled": -5.64, "lowest_empty": -3.52}}, "dipole_e_Å": -0.11}, {"state": "the leaving gas", "is": "a molecule of CH₄", "lengths_Å": {"C74–H73": 1.09}, "bonded_neighbours_Å": {"H73": "C74 1.09", "C74": "H75 1.09, H76 1.09, H73 1.09, H77 1.09"}, "bader_charges_e": {"H73": 0.0, "C74": 0.02}, "homo_lumo_gap_eV": {"r²SCAN+rVV10": 9.73, "HSE06-D3(BJ)": 10.18}}]}, "structures": {"about": "Positions in Å of the reacting groups and the atoms that hold them, with the vacuum along +z. The slab is periodic in its plane, so two bonded atoms may be printed a cell apart. The minima and saddles are r²SCAN+rVV10's.", "the path's start": "Sb2 3.91 1.07 15.69; As3 7.99 1.13 15.50; Ga4 1.82 2.37 14.85; Ga5 6.48 3.01 15.38; Ga14 3.95 -0.11 13.30; As17 6.05 4.18 13.27; H73 4.83 2.33 14.90; C74 6.15 3.91 17.09; H75 7.02 4.49 17.37; H76 5.29 4.58 17.02; H77 5.97 3.15 17.85", "the saddle": "Sb2 3.97 1.04 15.74; As3 8.02 1.09 15.50; Ga4 1.90 2.36 14.89; Ga5 6.29 2.69 15.12; Ga14 4.02 -0.04 13.31; As17 5.98 4.16 13.24; H73 5.03 2.70 16.25; C74 6.01 3.78 16.93; H75 6.84 4.49 16.75; H76 5.11 4.38 17.08; H77 6.24 3.17 17.80", "the path's end": "Sb2 3.99 1.10 15.74; As3 8.03 1.15 15.49; Ga4 1.92 2.39 14.87; Ga5 6.07 2.40 14.90; Ga14 3.99 -0.07 13.34; As17 6.00 4.17 13.26; H73 5.01 4.07 17.47; C74 6.07 4.07 17.73; H75 6.67 4.30 16.85; H76 6.26 4.85 18.46; H77 6.36 3.11 18.14"}, "run_times": ["relaxations with the learned potential PET-MAD and D3(BJ) (77 atoms): 28 s on 8 vCPUs (AMD EPYC).", "search for the step's paths with the learned potential PET-MAD and D3(BJ) (77 atoms): 1,518 s on 16 vCPUs (AMD EPYC).", "r²SCAN+rVV10 relaxation in our DFT code, with the learned potential PET-MAD choosing the steps, 3 runs (72 to 77 atoms): 78 to 137 s each on 16 vCPUs (AMD EPYC, Intel Xeon).", "r²SCAN+rVV10 single point in our DFT code, with a search for lower electronic states, 7 runs (72 to 77 atoms): 137 to 783 s each on 16 vCPUs (AMD EPYC, AMD EPYC 9755, Intel Xeon 6975P-C).", "r²SCAN+rVV10 search for saddles and their ends in our DFT code, with the learned potential PET-MAD choosing the steps (77 atoms): 788 s on 16 vCPUs (Intel Xeon).", "r²SCAN+rVV10 relaxation of a molecule in our DFT code, with the learned potential PET-MAD choosing the steps (5 atoms): 15 s on 8 vCPUs (AMD EPYC).", "r²SCAN+rVV10 single point of a molecule in our DFT code, with a search for lower electronic states (5 atoms): 19 s on 8 vCPUs (AMD EPYC 9755).", "rev-vdW-DF2 single point of a molecule in our DFT code, with a search for lower electronic states (5 atoms): 14 s on 8 vCPUs (AMD EPYC).", "RPBE single point of a molecule in our DFT code, with a search for lower electronic states (5 atoms): 9 s on 8 vCPUs (AMD EPYC).", "HSE06-D3(BJ) single point of a molecule in our DFT code, with a search for lower electronic states (5 atoms): 17 s on 8 vCPUs (AMD EPYC).", "ωB97M-V single point of a molecule in our DFT code, with a search for lower electronic states (5 atoms): 42 s on 8 vCPUs (AMD EPYC).", "rev-vdW-DF2 single point in our DFT code, with a search for lower electronic states (77 atoms): 188 s on 16 vCPUs (AMD EPYC).", "RPBE single point in our DFT code, with a search for lower electronic states (77 atoms): 209 s on 16 vCPUs (Intel Xeon).", "HSE06-D3(BJ) single point in our DFT code, with a search for lower electronic states (77 atoms): 1,047 s on 16 vCPUs (Intel Xeon 6975P-C).", "ωB97M-V single point in our DFT code, with a search for lower electronic states (77 atoms): 4,618 s on 16 vCPUs (AMD EPYC 9755).", "rev-vdW-DF2 single points on 3 structures in our DFT code, with a search for lower electronic states (77 atoms): 458 s on 16 vCPUs (Intel Xeon).", "RPBE single points on 3 structures in our DFT code, with a search for lower electronic states (77 atoms): 543 s on 16 vCPUs (AMD EPYC 9755).", "HSE06-D3(BJ) single points on 3 structures in our DFT code, with a search for lower electronic states (77 atoms): 2,027 s on 16 vCPUs (AMD EPYC).", "ωB97M-V single points on 3 structures in our DFT code, with a search for lower electronic states (77 atoms): 6,465 s on 16 vCPUs (AMD EPYC).", "r²SCAN+rVV10 force constants by finite differences in our DFT code, 4 runs (72 to 77 atoms): 855 to 1,455 s each on 16 vCPUs (AMD EPYC, AMD EPYC 9755).", "r²SCAN+rVV10 force constants by finite differences in our DFT code (5 atoms): 72 s on 8 vCPUs (AMD EPYC)."]}